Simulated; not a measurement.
{"formula": "Fe5Al", "space_group": "C2/m", "property": "magnetic moments under pressure", "method": {"name": "r²SCAN, from cells of slightly less and more volume with the shape and atoms relaxed, at 0 K", "program": "dft", "known_error": "In our tests of r²SCAN on three strongly magnetic metals, the net moment's fall with pressure was within 12% of the measured one in two of them, but three times too small in YFe₂, and in 29 crystals whose d ln m/d ln V was 1 or more, another meta-GGA found no magnetic order in half, and typically differed by a factor of two in the rest."}, "notes": ["The remaining notes are on the crystal's structure and ground state.", "r²SCAN puts the magnetic metals Cr, Fe and Co too low in energy beside many of their compounds, so one that has been made can seem unstable, most of all where that element is among its competing phases.", "r²SCAN can give a metal moments that are too large, or that the real one lacks, and can choose the wrong order."], "caution": "Some of these results are doubtful; see the notes after them.", "values": {"log_moment_slope_with_log_volume": null, "hydrostatic_bulk_modulus_GPa": null}, "structure": {"cell": {"a": 8.848, "b": 2.957, "c": 5.811, "beta": 108.47}, "sites": [["Fe", "2a", 0, 0, 0], ["Fe", "4i", 0.3256, 0, 0.6719], ["Fe", "4i", 0.3329, 0, 0.161], ["Al", "2c", 0, 0, 0.5]], "relaxed_in": "r²SCAN", "starting_structure": "a calculated one from the Alexandria database"}, "ground_state": {"method": "r²SCAN", "program": "dft", "energy_above_hull_meV_per_atom": 38, "magnetic_order": "ferromagnetic"}, "notes_on_the_results": {"notes": ["Under pressure the cell's shape doesn't follow smoothly, so the numbers that follow may be far off, and don't count as results. With 2% less and more volume (steps of 0.02 in ln V), and the shape and atoms relaxed, in the same magnetic order, the pressure changes by +3.00 and −2.69 GPa, which is a bulk modulus of 142 GPa. Each 1% of volume changes a by 0.17%, b by 0.71% and c by 0.14%, and the angles too. The integral of the spin density's size, which is 2.40 μB per atom, changes by −1.63% when squeezed and by +1.59% when stretched, so d ln m/d ln V is 0.81. The net moment changes by −0.210 and +0.216 μB per formula unit.", "Its elastic constants didn't settle whether the structure is mechanically stable, and these results are for it with its symmetry kept.", "The remaining notes are on the crystal's structure and ground state.", "The crystal lies 38 meV per atom above another structure of this formula, one built by analogy with a form of Fe₄GaAl, in space group C2/m too but with its atoms arranged differently."]}, "run_times": {"this_property": ["r²SCAN relaxation in a fixed cell, 9 runs (6 atoms, 1,152 k-points, spin-polarised): from 20 s (3 steps) to 67 s (4 steps) on 16 vCPUs (AMD EPYC), summing to 4.6 min."]}}